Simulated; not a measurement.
{"formula": "Sr4GeTe5", "space_group": "I4", "property": "orbital make-up of the electronic states", "method": {"name": "r²SCAN+rVV10, with Löwdin's projections of the states", "program": "our DFT code", "known_error": "In our tests on 61 crystals, our DFT code and VASP agreed within 0.05 eV on a centre and 1 point on a share nine times in ten, but another choice of orbitals often changes a share by 10 to 60% of itself, and typically moves a centre by 0.1 eV, or by 0.3 for an early metal's d and 0.7 for a metal's p."}, "notes": ["Our DFT code projects the states on free atoms' orbitals, made orthogonal by Löwdin's method, and our own script averages over energy, so counts and shares are approximate.", "A shell's centre is the mean energy of the middle 80% of its filled states, over all its element's atoms, and its marks are the means around their 10% and 90% points. Its count includes its share of the bonds, so a formally empty shell has one too.", "Energies are from the valence-band top, and states are counted down to −17 eV. A shell may have gaps between its marks, so its centre is a mean and needn't be a level. Weight in a distant band can pull a mark far out, and the centre too.", "The shares of the highest filled and the lowest empty state are means over any states that are degenerate with them. Those within 0.3 eV can differ, since a flatter band nearby can outweigh that state.", "The rest of the states lies in shells that aren't named, such as most elements' outer s, or in no orbital, as between the atoms. Most metals' empty p shells aren't projected on, so their neighbours' counts and shares take in part of that weight.", "The empty d shell of Sr is projected on for the shares, and not for the counts.", "The d shell of Sr is wide enough to take in part of the neighbours' states, so its weight in the filled states can be too high.", "These states are calculated without spin–orbit coupling, which would split Te 5p.", "The remaining notes are on the crystal's structure and ground state.", "The gap in r²SCAN+rVV10 is typically 20 to 30% too narrow, by our tests.", "With spin–orbit coupling a gap in r²SCAN+rVV10 is usually too narrow, so it needn't be nearer the real one than the gap without."], "structure": {"cell": {"a": 10.361, "c": 6.616}, "sites": [["Sr", "8c", 0.0971, 0.301, 0], ["Ge", "2a", 0, 0, 0.4568], ["Te", "2a", 0, 0, 0.0395], ["Te", "8c", 0.0957, 0.2864, 0.4991]], "relaxed_in": "r²SCAN+rVV10", "starting_structure": "a calculated one from the Alexandria database"}, "values": {"filled_shells": {"Ge 4s": {"electrons_per_atom": 1.9, "centre_eV": -6.6, "lower_mark_eV": -10.2, "upper_mark_eV": -0.6}, "Ge 4p": {"electrons_per_atom": 2.0, "centre_eV": null, "lower_mark_eV": null, "upper_mark_eV": -1.1}, "Te 5s": {"electrons_per_atom": 1.8, "centre_eV": -9.92, "lower_mark_eV": -10.6, "upper_mark_eV": -9.1}, "Te 5p": {"electrons_per_atom": 5.2, "centre_eV": -1.39, "lower_mark_eV": -2.6, "upper_mark_eV": -0.5}}, "shares_within_0.3_eV_of_the_valence_band_top_percent": {"Te 5p": 70, "Sr 4d": 13, "Ge 4s": 12, "Ge 4p": 3, "the rest": 2}, "shares_within_0.3_eV_of_the_conduction_band_bottom_percent": {"Sr 4d": 51, "Ge 4p": 30, "Te 5p": 9, "Te 5s": 3, "Ge 4s": 1, "the rest": 6}, "shares_of_the_highest_filled_state_percent": {"Te 5p": 83, "Ge 4s": 8, "Sr 4d": 5, "Ge 4p": 3, "the rest": 1}, "shares_of_the_lowest_empty_state_percent": {"Sr 4d": 89, "Ge 4p": 4, "Te 5p": 2, "the rest": 5}}, "ground_state": {"method": "r²SCAN+rVV10", "program": "our DFT code", "energy_above_hull_meV_per_atom": 57, "magnetic_order": "none"}, "notes_on_the_results": {"notes": ["Part of Ge 4p lies far down, among the s bands, which pull its lower mark down to −8.4 eV, and can pull its centre too, which comes out at −2.78 eV, so neither is given as a value."]}, "run_times": {"this_property": ["Our DFT code, r²SCAN+rVV10 single point with density of states, 2 runs (10 atoms, 5×5×5 k-mesh, 10×10×10 k-mesh for the density of states): 72 s to 1.7 min each on 16 vCPUs (AMD EPYC).", "Of these, the runs added for the analysis of the shells (methods run: r²SCAN+rVV10) used 27 vCPU-minutes.", "Of these, the runs added for the analysis of the band edges (methods run: r²SCAN+rVV10) used 19 vCPU-minutes.", "A calculation may also rest on runs that weren't added for it."]}}